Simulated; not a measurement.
{"formula": "La3Fe2Ga3", "space_group": "C2/m", "property": "magnetic ordering temperature, exchange couplings and magnons", "method": {"name": "r²SCAN linear response, with a classical Monte Carlo", "program": "The DFT code and UppASD 6.0.2"}, "notes": ["These values belong to the calculated collinear order, which may well not be the real one, and another order would have others.", "The spins are turned slightly, with all the electrons free to relax, and the energy is mapped on E = −Σ J e·e over pairs of unit vectors, so a positive J favours parallel spins.", "The Curie–Weiss temperature is much rougher than an ordering temperature, and can have the wrong sign where couplings compete.", "A coupling's neighbours are the number of such pairs that an atom of its first site has, on average.", "An element's sites are numbered as they come in the structure.", "The remaining notes are on the crystal's structure and ground state.", "r²SCAN puts the magnetic metals Cr, Fe and Co too low in energy beside many of their compounds, so one that has been made can seem unstable, most of all where that element is among its competing phases.", "r²SCAN can give a metal moments that are too large, or that the real one lacks, and can choose the wrong order."], "structure": {"cell": {"a": 17.017, "b": 4.186, "c": 5.216, "beta": 97.3}, "sites": [["La", "2a", 0, 0, 0], ["La", "4i", 0.1544, 0, 0.5613], ["Fe", "4i", 0.2215, 0, 0.0692], ["Ga", "2d", 0, 0.5, 0.5], ["Ga", "4i", 0.3576, 0, 0.941]], "relaxed_in": "r²SCAN", "starting_structure": "a calculated one from the Alexandria database"}, "values": {"curie_temperature_K": 396, "mean_field_temperature_K": 700, "curie_weiss_temperature_K": 700, "model_keeps_the_order": true, "magnon_bandwidth_meV": 456, "spin_wave_stiffness_meV_Å2": 609, "exchange_stiffness_pJ_per_m": 4.7, "mean_spins_with_what_they_induce_μB": {"Fe": 1.78}, "chief_couplings": [{"pair": "Fe–Fe", "distance_Å": 2.45, "neighbours": 2, "J_meV": 75.1}, {"pair": "Fe–Fe", "distance_Å": 4.19, "neighbours": 2, "J_meV": -13.4}, {"pair": "Fe–Fe", "distance_Å": 4.94, "neighbours": 2, "J_meV": -7.7}, {"pair": "Fe–Fe", "distance_Å": 5.22, "neighbours": 2, "J_meV": 13.7}, {"pair": "Fe–Fe", "distance_Å": 6.41, "neighbours": 2, "J_meV": 10.2}, {"pair": "Fe–Fe", "distance_Å": 6.48, "neighbours": 2, "J_meV": 3.3}, {"pair": "Fe–Fe", "distance_Å": 8.37, "neighbours": 2, "J_meV": 4.3}, {"pair": "Fe–Fe", "distance_Å": 8.57, "neighbours": 2, "J_meV": 2.3}]}, "ground_state": {"method": "r²SCAN", "program": "dft", "energy_above_hull_meV_per_atom": 170, "magnetic_order": "ferromagnetic"}, "notes_on_the_results": {"notes": ["In this calculation it is a metal. The moments on La1 (0.16 μB) and La2 (0.24 μB) count as induced, and not as spins. Induced moments are by Hirshfeld's partitioning.", "All of one atom's couplings add up to: Fe +181 meV. The model fades them out between 12 and 24 Å, and each sum is of the faded ones, though the chief couplings are given whole.", "In the model this order is stable against every small turn, so no spiral, canting or other order lies lower.", "The magnons are from linear spin-wave theory without anisotropy. Their stiffness is the geometric mean of three principal values that run from 430 to 880 meV Å². The higher magnons would be broadened by the electrons' spin flips.", "The response is on a k-mesh of 576 points, with a smearing of 0.1 eV.", "A metal's distant couplings converge slowly. In our test on 142 metals of up to 16 atoms, by the force theorem, a k-mesh 1.5 times as fine, with the couplings faded out by 36 Å, changed the mean-field temperature by a median 1%. It changed those stiffnesses and magnon speeds that we would give as values by a median 3%, and one in ten by over 14%, and it reversed the order's stability against small turns in 9 of the metals."]}, "run_times": {"this_property": ["r²SCAN single point (8 atoms, 100 k-points, spin-polarised, light settings): 20 s on 4 vCPUs (Intel Xeon).", "r²SCAN single point with exchange couplings (8 atoms, 576 k-points, spin-polarised): 9.8 min on 16 vCPUs (Intel Xeon).", "UppASD, classical Heisenberg Monte Carlo temperature scan with the model's ground state and spin waves (2 spins and 627 couplings per cell, supercells of some thousands of spins): 4.5 min on 2 vCPUs (Intel Xeon).", "Together these used 2.8 vCPU-hours."]}}